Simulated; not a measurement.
{"formula": "Na2Ta4O11", "space_group": "R-3c", "property": "relaxed structure and ground state", "method": {"name": "AM05", "program": "VASP 6.6.1", "in_general": "The crystal is relaxed with density functional theory in VASP, a plane-wave PAW code, using AM05, a GGA functional, with spin. DFT starts from a learned potential's guess (PET-MAD or PET-OMat) where that lies near the starting structure, and from the starting structure too where the guess goes far. A few collinear magnetic orders are tried wherever a moment survives, and the relaxation keeps the starting symmetry unless such an order lowers it. All this is at 0 K, for perfectly ordered crystals, without zero-point energy, spin–orbit coupling, a Hubbard U or long-range dispersion forces. VASP gives the energies, forces and stresses, and our own optimiser moves the atoms and the cell, with the stress corrected for the finite cutoff."}, "structure": {"cell": {"a": 6.205, "c": 36.785}, "sites": [["Na", "12c", 0, 0, 0.1662], ["Ta", "6b", 0, 0, 0], ["Ta", "18e", 0.3651, 0, 0.25], ["O", "12c", 0, 0, 0.0942], ["O", "18e", 0.7508, 0, 0.25], ["O", "36f", 0.0311, 0.2762, 0.5308]], "relaxed_in": "AM05", "starting_structure": "a measured one from the Crystallography Open Database", "before_relaxation": {"space_group": "R-3c", "cell": {"a": 6.198, "c": 36.56}, "sites": [["Na", "12c", 0, 0, 0.1676], ["Ta", "6b", 0, 0, 0], ["Ta", "18e", 0.3661, 0, 0.25], ["O", "12c", 0, 0, 0.0939], ["O", "18e", 0.75, 0, 0.25], ["O", "36f", 0.0327, 0.2723, 0.5309]]}}, "values": {"volume_Å3_per_atom": 12.03, "density_g_per_cm3": 7.68, "band_gap_eV": 3.53, "least_direct_gap_eV": 3.65, "magnetic_order": "none"}, "measured": ["Measured at 293 K: a = 6.198 Å and c = 36.560 Å (Revue de Chimie Minerale 22, 817, 1985; COD 1518102). The relaxed volume is 0.8% larger. In the measured cell, the relaxed fractional coordinates put every atom within 0.06 Å of its measured place."], "notes_on_the_results": {"notes": ["Relaxed Na₂Ta₄O₁₁: space group R-3c, 34 atoms in the primitive cell, 12.03 Å³ per atom, 7.68 g/cm³", "Neighbours: Na has 7 O (3 at 2.47, 1 at 2.65 and 3 at 2.71 Å). Ta1 has 6 O at 1.98 Å [TaO₆ octahedron]. Ta2 has 7 O (6 at 1.96 to 2.02 and 1 at 2.39 Å) [TaO₇ pentagonal bipyramid]. O1 has 3 Ta at 2.02 Å and 1 Na at 2.65 Å. O2 has 3 Ta (2 at 2.00 and 1 at 2.39 Å, the nearest two 156° apart). O3 has 2 Ta at 1.96 and 1.98 Å (135° apart) and 2 Na at 2.47 and 2.71 Å. The shortest Ta–Ta distance is 3.42 Å, Na–Ta 3.58 Å and Na–Na 3.58 Å.", "Elemental O couldn't be calculated in AM05, so there is no formation energy.", "Magnetism: no moments survive from a start with parallel spins.", "Band gap (AM05): 3.53 eV, indirect, from Γ to a point near k = (0, 0.42, 0.39). The least direct gap is 3.65 eV, at the zone-boundary point k = (0, 0.5, 1). Here k is in the reciprocal axes of the conventional cell."]}, "run_times": {"this_calculation": ["The learned potential PET-MAD, first guess at the structure, which DFT may not use (34 atoms): 15 s on 4 vCPUs (AMD EPYC).", "VASP, AM05 single point, 2 runs (34 atoms): 5.0 min (50 k-points) and 36 min (16 k-points, spin-polarised, light settings) on 32 vCPUs.", "The learned potential PET-OMat, finite-difference Hessian to precondition DFT's relaxation (34 atoms): 10 s on 4 vCPUs (Intel Xeon).", "VASP, AM05 relaxation (34 atoms, 16 k-points, 4 steps): 5.0 min on 32 vCPUs (AMD EPYC).", "VASP, AM05 single point with band energies (34 atoms, 32 k-points, bands at 72 k-points): 12 min on 32 vCPUs (AMD EPYC).", "Together these used 31 vCPU-hours."]}}